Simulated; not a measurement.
{"formula": "Sc3As", "space_group": "Cmcm", "property": "a calculation that gave no result", "of": {"calculation": "magnetocrystalline anisotropy", "settings": {"functional": "r2SCAN", "self-consistent": false}}, "method": {"name": "magnetocrystalline anisotropy, for the crystal as relaxed in r²SCAN", "program": "dft"}, "caution": "The crystal's structure or ground state is in some doubt; see the notes after the results.", "structure": {"cell": {"a": 3.734, "b": 11.021, "c": 8.387}, "sites": [["Sc", "4c", 0, 0.0639, 0.25], ["Sc", "8f", 0, 0.3623, 0.0523], ["As", "4c", 0, 0.7555, 0.25]], "relaxed_in": "r²SCAN", "starting_structure": "a calculated one from the Alexandria database"}, "ground_state": {"method": "r²SCAN", "program": "dft", "energy_above_hull_meV_per_atom": 1, "magnetic_order": "antiferromagnetic"}, "notes_on_the_results": {"notes": ["The anisotropy is not settled, since the spins' response to spin–orbit coupling could not be solved.", "The remaining notes are on the crystal's structure and ground state.", "DFT often gives a metal weak moments that the real one lacks, so this one's may not be real."]}, "run_times": {"this_calculation": ["r²SCAN single point with force-theorem magnetic anisotropy, stopped by an error (16 atoms, 162 k-points, spin-polarised): 73 s on 16 vCPUs (AMD EPYC)."]}}